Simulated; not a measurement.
{"material": "amorphous Si₆₃B₂₁Mg₁₆ oxynitride with 22% N", "nominal_atomic_percent": {"B": 8.19, "Mg": 6.24, "N": 13.42, "O": 47.57, "Si": 24.58}, "how_its_cells_were_made": "The learned potential PET-MAD-S 1.6 cooled 6 melts of about 102 atoms (starting temperature 4100 to 4400 K) at 110 to 120 K/ps, with its pressure corrected to DFT's, to 45% of their starting temperature, and then to 300 K in a few ps. VASP, in r²SCAN+rVV10 without spin, then relaxed each glass's atoms and volume at 0 K. Springs kept the hot anions from pairing. So fast a quench leaves more disorder than a real glass has, and the composition may really crystallise or unmix.", "caution": "Some of these results are doubtful; see the notes after them.", "cell": "Number 3 of 6. One cell's values scatter about the glass's.", "atoms_in_the_cell": {"B": 8, "Mg": 7, "N": 14, "O": 50, "Si": 26}, "structure": {"method": "A learned potential's quench, last relaxed in r²SCAN+rVV10 by our DFT code.", "cubic_cell_side_angstrom": 10.929, "positions_angstrom": {"B": [[7.8, 6.98, 4.81], [0.22, 2.14, 10.37], [7.05, 4.49, 5.21], [9.88, 6.84, 9.07], [9.15, 9.21, 8.81], [4.66, 3.51, 5.64], [8.57, 6.83, 2.37], [2.63, 0.52, 1.76]], "Mg": [[9.58, 4.96, 4.34], [6.19, 1.27, 3.99], [8.22, 2.83, 2.65], [0.79, 9.9, 10.81], [5.63, 5.79, 2.26], [7.95, 10.35, 6.16], [0.29, 4.85, 7.38]], "N": [[9.84, 9.77, 3.55], [9.99, 9.98, 9.67], [0.91, 10.39, 5.58], [7.29, 5.89, 5.62], [7.11, 8.25, 5.22], [7.05, 5.61, 9.97], [6.07, 3.64, 5.93], [10.26, 3.72, 2.6], [3.65, 6.34, 2.24], [10.79, 2.86, 7.48], [7.61, 5.98, 1.77], [8.85, 7.68, 9.27], [3.16, 0.88, 2.97], [5.43, 10.34, 3.89]], "O": [[5.57, 1.75, 10.75], [7.48, 9.25, 2.66], [2.16, 0.25, 0.65], [3.15, 9.02, 3.43], [6.69, 0.93, 5.94], [6.15, 2.13, 8.24], [6.06, 2.51, 2.4], [3.69, 4.07, 6.4], [8.85, 10.75, 1.06], [9.54, 0.71, 5.74], [4.3, 2.69, 4.58], [4.2, 8.65, 7.23], [5.25, 4.3, 0.58], [5.49, 7.67, 3.25], [4.77, 6.69, 5.85], [4.52, 6.52, 10.45], [3.49, 10.87, 5.54], [0.45, 7.57, 3.77], [7.6, 0.49, 9.75], [7.63, 3.45, 0.66], [2.18, 7.42, 5.76], [2.24, 1.62, 6.99], [5.09, 10.78, 8.8], [0.63, 3.22, 0.16], [1.17, 5.35, 1.45], [2.05, 3.9, 8.34], [4.66, 4.41, 8.91], [8.44, 9.52, 7.75], [0.75, 9.01, 1.53], [6.45, 7.2, 7.89], [2.46, 10.3, 7.94], [3.09, 6.22, 7.82], [8.69, 6.77, 3.82], [3.63, 8.87, 9.74], [9.66, 5.02, 0.24], [1.62, 2.8, 4.27], [10.86, 6.15, 8.75], [10.08, 3.1, 5.0], [10.87, 1.13, 3.45], [9.56, 7.56, 1.83], [6.31, 8.32, 10.19], [1.89, 5.43, 4.01], [8.31, 2.77, 6.92], [9.9, 1.63, 10.58], [7.77, 4.03, 4.18], [4.44, 8.69, 1.16], [8.03, 0.93, 3.27], [1.12, 1.61, 9.47], [3.07, 3.7, 2.41], [10.91, 5.79, 5.68]], "Si": [[9.07, 0.22, 10.43], [8.03, 5.08, 0.41], [7.21, 7.23, 9.33], [1.32, 2.39, 8.06], [6.77, 2.31, 6.76], [6.34, 8.98, 3.77], [4.75, 8.12, 10.63], [6.28, 7.08, 6.3], [3.03, 2.54, 3.55], [2.13, 0.07, 6.45], [8.56, 10.48, 2.62], [1.12, 6.6, 4.83], [3.98, 7.93, 2.54], [10.65, 10.88, 4.61], [5.37, 5.2, 10.13], [9.73, 2.25, 6.38], [3.49, 7.3, 6.67], [2.44, 5.25, 2.48], [6.11, 1.0, 9.39], [0.09, 2.7, 3.72], [6.06, 2.87, 0.87], [10.87, 4.33, 1.12], [10.68, 8.51, 2.64], [3.79, 10.43, 4.02], [3.43, 4.63, 7.9], [3.88, 9.75, 8.4]]}}, "density": {"method": "The volume that VASP's r²SCAN+rVV10 gave after the learned potential's quench.", "known_error": "It was 4% from the measured density (root mean square) in 45 oxide glasses and dense films.", "g_per_cm3": 2.52}, "thermal_conductivity": {"method": "Calculated by the harmonic theory of Allen and Feldman, in r²SCAN+rVV10 without spin, by our plane-wave PAW DFT code. That relaxed the cell's atoms again at its volume, to 0.003 eV/Å, and found its force constants by perturbation theory, at 500 eV and Γ. They were interpolated to 4×4×4 wavevectors, with the long-ranged forces of the Born charges. A mode's diffusivity sums its couplings to the others by the heat flux, and we gave that sum's delta function a Gaussian's standard deviation of 1.5 meV, which is four spacings of the lower half of the modes. The modes have Bose–Einstein statistics, and the structure is frozen at every temperature. Anharmonicity, the long free paths of sound waves, any electrons' heat and a film's interfaces are left out.", "known_error": "It usually reads low, and it failed its check on films. For about 55 bulk oxide glasses at room temperature, it gave a median 0.8 of the measured value, and 0.65 to 1.1 for eight in ten. About a quarter of those were measured as diffusivities, which we multiplied by our own heat capacities. For 19 oxide and nitride films the median was 0.8 too, but that range was 0.5 to 1.6, and it predicted the changes between one laboratory's films no better than assuming none. In–Zn and In–Ga–Zn oxides read 0.45 to 0.75, and no oxide of Hf or Zr could be checked. Other temperatures are nearly unchecked, and the cold values can be much lower still, as Si₃N₄'s was at 100 K.", "at_300_k_w_per_m_k": 1.02, "along_x_y_and_z_at_300_k_w_per_m_k": [1.02, 1.06, 0.98], "by_temperature_w_per_m_k": {"100 K": 0.469, "150 K": 0.682, "200 K": 0.832, "250 K": 0.94, "300 K": 1.02, "400 K": 1.13, "500 K": 1.19, "600 K": 1.24}}, "dielectric_response": {"method": "Perturbation theory in r²SCAN+rVV10 by our DFT code, on a shifted 2×2×2 mesh, with the ions' part from the harmonic modes at Γ. One soft mode can dominate that part in a cell.", "known_error": "These weren't themselves checked against measurements. In 356 oxide cells both constants were a median 2% above those of a method in VASP, whose static constant erred by about 25% against measured oxides. That one was 1.6 to 1.8 times too high for five of nine films with much La or Zr, and only 0.4 to 0.6 of the four highest measured constants, those of Nb₂O₅, SrTa₂O₆, LaLuO₃ and a bismuth borate.", "electronic_dielectric_constant": 2.65, "static_dielectric_constant": 5.6, "mean_born_charges_e": {"B": 2.0, "Mg": 2.09, "N": -1.99, "O": -1.72, "Si": 3.21}}, "notes_on_the_results": {"caution": ["In this cell, as last relaxed in r²SCAN+rVV10 by our DFT code, boron has only two neighbours within 2 Å at 2 of 8 sites. The learned potential's fast quench often leaves such atoms, which a real glass needn't have. In r²SCAN+rVV10, cells with them typically have a harmonic mode at 1,800 to 2,100 cm⁻¹, which cells without them lack."]}, "run_times": ["r²SCAN+rVV10 relaxation, perturbation theory with a field and Allen–Feldman sums in our DFT code (105 atoms): 450 s on 16 vCPUs (AMD EPYC)."]}